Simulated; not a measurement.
{"material": "amorphous Hf₇₄Al₁₇Sc₉ oxynitride with 17% N", "family": "amorphous high-κ oxides", "design": {"base": "Hf", "second": "Al", "second_percent": 17, "third": "Sc", "third_percent": 9, "fourth": null, "fourth_percent": 0, "nitrogen": 17}, "nominal_atomic_percent": {"Al": 6.24, "Hf": 27.17, "N": 10.76, "O": 52.52, "Sc": 3.3}, "method": "One cell of this glass, which learned potentials quenched from the melt and DFT then relaxed. One cell's values scatter about the glass's. Springs kept the hot anions from pairing. So fast a quench leaves more disorder than a real glass has, and the composition may really crystallise or unmix. VASP then calculated the cells in r²SCAN+rVV10 at one k-point, without spin. A cell counts as relaxed if no force is over 0.15 eV/Å. A learned potential proposes how the ions follow a strain or a field, and directions in which it slides are pinned. That can leave one cell's modulus a fifth too high. The moduli are Voigt's averages, an upper bound. Neighbours are counted within 1.32 times the cation's usual distance to its three nearest anions, and their means are over the cations. The mean bond length averages each kind of bond's median. The formation energy is from the elements' crystals and molecules, whose runs had their own cutoff and k-meshes, with no correction. The electrons' responses are plain r²SCAN's. The spectrum is of independent electrons on a finer mesh, with the empty bands raised by HSE06's shift. Tauc's line is fitted where α is 30,000 to 200,000 per cm, and no gap is given where it ends well below the cells' lowest transitions. The index is at 633 nm, from ε∞ in a finite field, with that spectrum's dispersion.", "check_against_measurements": {"summary": "Against measurements on dense films and bulk glasses of oxides and oxynitrides, this method's mean error, and its root-mean-square error in a change, were: density 1% low and 5% (45 cases); Young's modulus 18% low and 21% (29 cases); index 1% high and 3% (34 cases); dielectric constant κ 3% low and 37% (76 cases); Tauc gap 13% low and 23% (31 cases, and 1 with no value). Over amorphous materials of all sorts, they were 1% high and 2% for 50 bond lengths, and 1% high and 13% for 53 coordination numbers. No formation energy or thermal conductivity was compared.", "properties": {"density": {"bar": "met", "least_change_taken_as_resolved": "12%"}, "Young's modulus": {"bar": "missed, with an error in a change of 21% (23% among films), against a bar of 11% and 64% for predicting no change", "least_change_taken_as_resolved": "26%"}, "refractive index": {"bar": "missed, with an error in a change of 4.1% among films, against a bar of 3.5% and 19% for predicting no change", "least_change_taken_as_resolved": "7%"}, "dielectric constant κ": {"bar": "missed, with an error in a change of 37% (45% among films), against a bar of 15% and 90% for predicting no change", "least_change_taken_as_resolved": "57%"}, "Tauc gap": {"bar": "missed, with an error in a change of 23%, against a bar of 9% and 39% for predicting no change", "least_change_taken_as_resolved": "26%"}, "mean bond length": {"bar": "missed, with an error in a change of 2.7% among films, against a bar of 2% and 22% for predicting no change", "least_change_taken_as_resolved": "4%"}, "mean coordination number": {"bar": "missed, with an error in a change of 13% (15% among films), against a bar of 10% and 69% for predicting no change", "least_change_taken_as_resolved": "17%"}}}, "atoms_in_the_cell": {"Al": 6, "Hf": 26, "N": 10, "O": 52, "Sc": 4}, "density_g_per_cm3": 8.19, "youngs_modulus_gpa": 151.18, "mean_coordination": 5.833, "mean_bond_length_angstrom": 2.079, "formation_energy_ev_per_atom": -3.31, "bulk_modulus_gpa": 136.176, "shear_modulus_gpa": 57.484, "failures": [], "structure_from_the_learned_potential": {"cubic_cell_side_angstrom": 10.666, "positions_angstrom": {"Al": [[6.074, 8.317, 0.823], [7.527, 6.147, 2.509], [2.002, 0.16, 3.555], [4.596, 7.743, 8.946], [0.814, 9.959, 6.292], [9.226, 1.032, 7.809]], "Hf": [[3.069, 0.848, 1.035], [6.768, 9.986, 6.7], [0.987, 2.729, 7.06], [5.4, 4.242, 3.902], [5.936, 0.416, 2.871], [0.143, 1.925, 0.252], [4.0, 5.666, 1.167], [0.582, 5.596, 6.029], [7.362, 2.863, 1.356], [2.605, 0.226, 8.61], [8.521, 10.407, 10.592], [0.812, 6.028, 1.41], [6.713, 6.498, 7.065], [0.68, 9.161, 0.77], [9.457, 0.898, 3.006], [2.205, 3.168, 3.636], [8.571, 6.184, 10.501], [9.675, 4.226, 3.498], [4.616, 2.174, 6.531], [9.264, 8.152, 4.729], [5.442, 0.476, 9.645], [2.915, 3.501, 9.613], [6.227, 4.072, 9.253], [5.617, 7.93, 4.087], [8.133, 3.161, 6.059], [1.459, 6.243, 9.06]], "N": [[10.176, 0.197, 1.191], [3.714, 1.534, 9.795], [0.885, 3.691, 5.204], [5.476, 8.264, 7.254], [1.918, 4.52, 7.778], [7.492, 4.559, 0.078], [5.414, 0.606, 7.549], [2.313, 5.168, 0.022], [7.647, 0.724, 1.832], [3.784, 8.417, 4.467]], "O": [[8.324, 10.09, 8.312], [1.56, 0.099, 10.322], [4.844, 7.317, 0.052], [4.004, 9.537, 9.302], [9.649, 2.839, 7.387], [8.908, 2.475, 4.221], [3.166, 6.979, 8.143], [0.892, 4.448, 2.668], [6.645, 9.559, 10.372], [3.388, 1.254, 3.32], [5.851, 2.511, 2.688], [9.347, 5.753, 2.064], [5.518, 5.852, 5.451], [7.701, 7.241, 3.882], [0.257, 0.658, 7.241], [9.475, 2.841, 1.632], [7.921, 8.061, 6.344], [1.541, 7.767, 10.358], [7.221, 4.382, 7.463], [3.722, 3.628, 5.168], [9.322, 1.338, 9.61], [4.969, 0.378, 1.12], [6.268, 9.997, 4.718], [0.818, 1.483, 3.469], [0.14, 6.867, 4.544], [10.467, 5.69, 10.296], [1.966, 2.504, 1.101], [10.185, 8.872, 6.428], [1.347, 9.702, 4.666], [4.466, 3.519, 7.964], [5.385, 5.914, 8.491], [2.201, 9.916, 2.048], [9.135, 4.919, 5.361], [7.986, 6.852, 8.721], [2.427, 6.433, 5.666], [2.694, 1.535, 6.878], [0.35, 7.883, 2.233], [7.994, 1.125, 6.514], [4.693, 4.136, 10.612], [9.604, 8.715, 10.22], [6.169, 2.902, 5.369], [5.597, 6.155, 2.716], [2.617, 6.65, 2.256], [5.763, 8.997, 2.392], [10.654, 6.621, 7.694], [6.631, 2.105, 10.113], [9.193, 9.932, 3.999], [2.17, 9.448, 7.252], [7.469, 4.408, 3.044], [1.185, 2.409, 9.185], [3.758, 4.233, 2.699], [7.477, 7.301, 1.111]], "Sc": [[1.994, 7.742, 3.803], [3.491, 8.219, 6.429], [3.696, 5.243, 6.863], [9.304, 8.256, 8.102]]}}, "structure_relaxed_by_dft": {"cubic_cell_side_angstrom": 10.648, "positions_angstrom": {"Al": [[6.061, 8.308, 0.818], [7.516, 6.134, 2.493], [2.031, 0.148, 3.575], [4.582, 7.744, 8.944], [0.796, 9.93, 6.281], [9.209, 1.044, 7.803]], "Hf": [[3.071, 0.842, 1.032], [6.78, 9.97, 6.671], [0.985, 2.719, 7.017], [5.395, 4.235, 3.884], [5.906, 0.412, 2.852], [0.149, 1.914, 0.247], [3.998, 5.655, 1.16], [0.591, 5.592, 6.046], [7.358, 2.854, 1.353], [2.515, 0.276, 8.59], [8.495, 10.41, 10.576], [0.81, 6.045, 1.408], [6.713, 6.476, 7.063], [0.668, 9.154, 0.806], [9.446, 0.912, 3.018], [2.204, 3.169, 3.606], [8.565, 6.17, 10.491], [9.674, 4.253, 3.505], [4.599, 2.16, 6.488], [9.269, 8.122, 4.69], [5.416, 0.443, 9.584], [2.915, 3.492, 9.602], [6.208, 4.032, 9.238], [5.625, 7.917, 4.085], [8.12, 3.164, 6.044], [1.45, 6.236, 9.059]], "N": [[10.14, 0.213, 1.191], [3.705, 1.516, 9.766], [0.874, 3.707, 5.169], [5.49, 8.26, 7.277], [1.908, 4.518, 7.763], [7.455, 4.562, 0.086], [5.418, 0.608, 7.497], [2.311, 5.153, 0.025], [7.633, 0.733, 1.825], [3.791, 8.432, 4.488]], "O": [[8.306, 10.094, 8.298], [1.544, 0.097, 10.338], [4.829, 7.304, 0.053], [3.966, 9.529, 9.281], [9.642, 2.838, 7.373], [8.899, 2.498, 4.209], [3.146, 6.984, 8.15], [0.895, 4.437, 2.642], [6.635, 9.533, 10.346], [3.422, 1.242, 3.324], [5.843, 2.509, 2.681], [9.33, 5.757, 2.04], [5.517, 5.867, 5.432], [7.689, 7.226, 3.865], [0.252, 0.641, 7.249], [9.469, 2.842, 1.627], [7.9, 8.029, 6.309], [1.508, 7.698, 10.435], [7.2, 4.364, 7.454], [3.718, 3.637, 5.147], [9.317, 1.358, 9.593], [4.965, 0.354, 1.094], [6.264, 9.984, 4.697], [0.842, 1.469, 3.469], [0.146, 6.808, 4.525], [10.451, 5.635, 10.279], [1.971, 2.508, 1.087], [10.147, 8.847, 6.4], [1.342, 9.666, 4.665], [4.457, 3.497, 7.936], [5.348, 5.888, 8.452], [2.195, 9.903, 2.058], [9.113, 4.93, 5.377], [7.973, 6.831, 8.704], [2.432, 6.449, 5.675], [2.672, 1.519, 6.809], [0.316, 7.891, 2.275], [7.997, 1.132, 6.49], [4.678, 4.115, 10.599], [9.589, 8.707, 10.204], [6.164, 2.907, 5.358], [5.593, 6.133, 2.702], [2.615, 6.631, 2.27], [5.733, 8.972, 2.386], [10.634, 6.634, 7.698], [6.625, 2.085, 10.072], [9.171, 9.918, 3.988], [2.133, 9.431, 7.269], [7.467, 4.407, 3.042], [1.234, 2.327, 9.121], [3.759, 4.22, 2.676], [7.461, 7.293, 1.108]], "Sc": [[2.016, 7.703, 3.835], [3.504, 8.247, 6.457], [3.715, 5.245, 6.861], [9.276, 8.241, 8.09]]}}, "run_times": ["melt and quench on the learned potential PET-MAD-S 1.6 (with VASP's single points, to correct its pressure), 6 runs (98 to 103 atoms): 7,075 to 11,044 s each on 4 vCPUs (AMD EPYC).", "r²SCAN+rVV10 relaxation in VASP, 6 runs (98 to 103 atoms): 369 to 1,730 s each on 16 vCPUs (AMD EPYC, Intel Xeon).", "r²SCAN response to a field in VASP, 4 runs (101 to 103 atoms): 1,512 to 2,001 s each on 16 vCPUs (AMD EPYC).", "r²SCAN+rVV10 force constants in VASP, 4 runs (101 to 103 atoms): 668 to 852 s each on 16 vCPUs (AMD EPYC).", "r²SCAN+rVV10 elastic constants in VASP, 6 runs (98 to 103 atoms): 1,024 to 1,846 s each on 16 vCPUs (AMD EPYC).", "HSE06 levels in VASP, 4 runs (101 to 103 atoms): 234 to 420 s each on 16 vCPUs (AMD EPYC).", "r²SCAN optical spectrum in VASP, 4 runs (101 to 103 atoms): 751 to 1,111 s each on 16 vCPUs (AMD EPYC)."]}